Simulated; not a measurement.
{"series": "Wet etching by H₃PO₄, with 3 further water molecules: In(OH)₂(H₂O) bound to an element of group V", "what_changes": "the group that leaves", "about": "These values are gathered from the members' own records, and the series may have further members that aren't given here. A pair of members is compared in the methods that have both. The methods disagree on it if two put it in opposite orders, each by more than any stated margin, and it's otherwise too close to tell if one is within that margin. Signs are counted likewise. A percentage is null where the mean size is within the margin. Agreement between methods doesn't show that they're right.", "quantities": [{"quantity": "the free-energy barrier at 25 °C, in kJ/mol, as the largest rise from the separate reactants, their complex or an intermediate", "methods_and_checks": ["Each cluster is a free molecule, whose name gives the bond that breaks after a dash, or as atoms 1 and 2 of its SMILES, and one step's rate isn't a film's etch rate. The functionals' values are def2-TZVPD single points by PySCF 2.15.1, in SMD water unless another continuum is named, on B3LYP-D4's structures, which a learned potential proposed, and with B3LYP-D4's vibrations. Any CCSD(T) is Psi4 1.11's DLPNO, with MP2's correction to the basis limit and ωB97M-V's solvation. The separate reactants are the cluster alone, and the etchant with its waters, each at 1 mol/L but for water, which is pure. Every method's barrier is along the path whose top is the lowest found by ωB97M-V, though it may start from a minimum beside that path, and every method's highest free energy is on that same path, which needn't be the lowest by the other methods. These calculations missed their check against measurements. ωB97M-V's barriers are 13 kJ/mol (17%) off on average for molecules in water, and order 49 of 53 clearly different pairs rightly, but its differences are about as far off as the measured ones are large. Against films' etch rates it's 27 kJ/mol (30%) off for Si, Ge and their compounds, and 44 (54%) too low for metals' oxides. It orders only 24 of 35 clear pairs of films rightly, and wrongly makes nitride faster than silica in dilute HF, and Ge slower than Si in H₂O₂.", "A metal starts with at most four neighbours here, fewer than it has in many solids, and so may react far more easily than its film. Its levels include its uptake of water, which is taken to be fast, so they aren't like for like with a nonmetal's. It can take up only the case's own few waters, which it shares with any second metal, so it may still have too few."], "members": [{"member": "In(OH)₂(H₂O)–NH₂", "note": "Binding first. The cluster's form has NH₃(In) and OH(In) in place of the named form's NH₂(In) and OH₂(In), since none was found that is clearly lower by ωB97M-V.", "ωB97M-V": 54.9, "PBE0-D3(BJ)": 59.2, "r²SCAN-D4": 55.4, "LC-ωPBE-D3(BJ)": 59.2, "ωB97M-V in C-PCM": 54.9}, {"member": "In(OH)₂(H₂O)–SbH₂", "note": "Binding first.", "ωB97M-V": 121.2, "PBE0-D3(BJ)": 114.4, "r²SCAN-D4": 114.0, "LC-ωPBE-D3(BJ)": 100.2, "ωB97M-V in C-PCM": 138.9}], "agreement": {"margin": 4.0, "all methods": {"on_each_member's_sign": {"agree": 2, "disagree": 0}, "on_each_pair's_order": {"agree": 1, "disagree": 0}}, "PBE0-D3(BJ) against ωB97M-V": {"on_each_member's_sign": {"agree": 2, "disagree": 0}, "on_each_pair's_order": {"agree": 1, "disagree": 0}, "mean_difference": -1.25, "mean_absolute_difference_as_percent_of_the_mean_size": 6.3, "mean_absolute_difference_in_changes_between_members_as_percent_of_their_mean_size": 16.7}, "r²SCAN-D4 against ωB97M-V": {"on_each_member's_sign": {"agree": 2, "disagree": 0}, "on_each_pair's_order": {"agree": 1, "disagree": 0}, "mean_difference": -3.35, "mean_absolute_difference_as_percent_of_the_mean_size": 4.4, "mean_absolute_difference_in_changes_between_members_as_percent_of_their_mean_size": 11.6}, "LC-ωPBE-D3(BJ) against ωB97M-V": {"on_each_member's_sign": {"agree": 2, "disagree": 0}, "on_each_pair's_order": {"agree": 1, "disagree": 0}, "mean_difference": -8.35, "mean_absolute_difference_as_percent_of_the_mean_size": 14.4, "mean_absolute_difference_in_changes_between_members_as_percent_of_their_mean_size": 38.2}, "ωB97M-V in C-PCM against ωB97M-V": {"on_each_member's_sign": {"agree": 2, "disagree": 0}, "on_each_pair's_order": {"agree": 1, "disagree": 0}, "mean_difference": 8.85, "mean_absolute_difference_as_percent_of_the_mean_size": 10.1, "mean_absolute_difference_in_changes_between_members_as_percent_of_their_mean_size": 26.7}}}, {"quantity": "the path's highest free energy above the separate reactants at 25 °C, in kJ/mol", "methods_and_checks": ["Each cluster is a free molecule, whose name gives the bond that breaks after a dash, or as atoms 1 and 2 of its SMILES, and one step's rate isn't a film's etch rate. The functionals' values are def2-TZVPD single points by PySCF 2.15.1, in SMD water unless another continuum is named, on B3LYP-D4's structures, which a learned potential proposed, and with B3LYP-D4's vibrations. Any CCSD(T) is Psi4 1.11's DLPNO, with MP2's correction to the basis limit and ωB97M-V's solvation. The separate reactants are the cluster alone, and the etchant with its waters, each at 1 mol/L but for water, which is pure. Every method's barrier is along the path whose top is the lowest found by ωB97M-V, though it may start from a minimum beside that path, and every method's highest free energy is on that same path, which needn't be the lowest by the other methods. These calculations missed their check against measurements. ωB97M-V's barriers are 13 kJ/mol (17%) off on average for molecules in water, and order 49 of 53 clearly different pairs rightly, but its differences are about as far off as the measured ones are large. Against films' etch rates it's 27 kJ/mol (30%) off for Si, Ge and their compounds, and 44 (54%) too low for metals' oxides. It orders only 24 of 35 clear pairs of films rightly, and wrongly makes nitride faster than silica in dilute HF, and Ge slower than Si in H₂O₂.", "A metal starts with at most four neighbours here, fewer than it has in many solids, and so may react far more easily than its film. Its levels include its uptake of water, which is taken to be fast, so they aren't like for like with a nonmetal's. It can take up only the case's own few waters, which it shares with any second metal, so it may still have too few."], "members": [{"member": "In(OH)₂(H₂O)–NH₂", "ωB97M-V": -21.9, "PBE0-D3(BJ)": -9.6, "r²SCAN-D4": -30.1, "LC-ωPBE-D3(BJ)": -10.9, "ωB97M-V in C-PCM": -29.5}, {"member": "In(OH)₂(H₂O)–SbH₂", "ωB97M-V": 54.9, "PBE0-D3(BJ)": 46.2, "r²SCAN-D4": 39.9, "LC-ωPBE-D3(BJ)": 35.4, "ωB97M-V in C-PCM": 64.9}], "agreement": {"margin": 4.0, "all methods": {"on_each_member's_sign": {"agree": 2, "disagree": 0}, "on_each_pair's_order": {"agree": 1, "disagree": 0}}, "PBE0-D3(BJ) against ωB97M-V": {"on_each_member's_sign": {"agree": 2, "disagree": 0}, "on_each_pair's_order": {"agree": 1, "disagree": 0}, "mean_difference": 1.8, "mean_absolute_difference_as_percent_of_the_mean_size": 27.3, "mean_absolute_difference_in_changes_between_members_as_percent_of_their_mean_size": 27.3}, "r²SCAN-D4 against ωB97M-V": {"on_each_member's_sign": {"agree": 2, "disagree": 0}, "on_each_pair's_order": {"agree": 1, "disagree": 0}, "mean_difference": -11.6, "mean_absolute_difference_as_percent_of_the_mean_size": 30.2, "mean_absolute_difference_in_changes_between_members_as_percent_of_their_mean_size": 8.9}, "LC-ωPBE-D3(BJ) against ωB97M-V": {"on_each_member's_sign": {"agree": 2, "disagree": 0}, "on_each_pair's_order": {"agree": 1, "disagree": 0}, "mean_difference": -4.25, "mean_absolute_difference_as_percent_of_the_mean_size": 39.7, "mean_absolute_difference_in_changes_between_members_as_percent_of_their_mean_size": 39.7}, "ωB97M-V in C-PCM against ωB97M-V": {"on_each_member's_sign": {"agree": 2, "disagree": 0}, "on_each_pair's_order": {"agree": 1, "disagree": 0}, "mean_difference": 1.2, "mean_absolute_difference_as_percent_of_the_mean_size": 22.9, "mean_absolute_difference_in_changes_between_members_as_percent_of_their_mean_size": 22.9}}}, {"quantity": "the free energy of the whole reaction with the neutral reagent, between separate molecules with no explicit water at 25 °C, in kJ/mol", "methods_and_checks": ["Each cluster is a free molecule, whose name gives the bond that breaks after a dash, or as atoms 1 and 2 of its SMILES, and one step's rate isn't a film's etch rate. The functionals' values are def2-TZVPD single points by PySCF 2.15.1, in SMD water unless another continuum is named, on B3LYP-D4's structures, which a learned potential proposed, and with B3LYP-D4's vibrations. Any CCSD(T) is Psi4 1.11's DLPNO, with MP2's correction to the basis limit and ωB97M-V's solvation. The separate reactants are the cluster alone, and the etchant with its waters, each at 1 mol/L but for water, which is pure.", "Against eight measured equilibria, ωB97M-V's net reactions are 28 kJ/mol (109%) too favourable for the four in which HF replaces a borate's OH, and 6 (47%) off on average for the rest."], "members": [{"member": "In(OH)₂(H₂O)–NH₂", "note": "The form of [NH2][In]([OH])([OH])<-[OH2] that is used has NH₃(In) and OH(In) in place of the named form's NH₂(In) and OH₂(In), since none was found that is clearly lower by ωB97M-V.", "ωB97M-V": -9.5, "PBE0-D3(BJ)": -9.2, "r²SCAN-D4": -11.1, "LC-ωPBE-D3(BJ)": -6.4, "CCSD(T)": -8.4, "ωB97M-V in C-PCM": -1.9}, {"member": "In(OH)₂(H₂O)–SbH₂", "ωB97M-V": 10.4, "PBE0-D3(BJ)": 19.9, "r²SCAN-D4": 11.3, "LC-ωPBE-D3(BJ)": 3.9, "CCSD(T)": 10.4, "ωB97M-V in C-PCM": 17.6}], "agreement": {"margin": 4.0, "all methods": {"on_each_member's_sign": {"agree": 0, "disagree": 0, "too_close_to_tell": 2}, "on_each_pair's_order": {"agree": 1, "disagree": 0}}, "PBE0-D3(BJ) against ωB97M-V": {"on_each_member's_sign": {"agree": 2, "disagree": 0}, "on_each_pair's_order": {"agree": 1, "disagree": 0}, "mean_difference": 4.9, "mean_absolute_difference_as_percent_of_the_mean_size": 49.2, "mean_absolute_difference_in_changes_between_members_as_percent_of_their_mean_size": 46.2}, "r²SCAN-D4 against ωB97M-V": {"on_each_member's_sign": {"agree": 2, "disagree": 0}, "on_each_pair's_order": {"agree": 1, "disagree": 0}, "mean_difference": -0.35, "mean_absolute_difference_as_percent_of_the_mean_size": 12.6, "mean_absolute_difference_in_changes_between_members_as_percent_of_their_mean_size": 12.6}, "LC-ωPBE-D3(BJ) against ωB97M-V": {"on_each_member's_sign": {"agree": 1, "disagree": 0, "too_close_to_tell": 1}, "on_each_pair's_order": {"agree": 1, "disagree": 0}, "mean_difference": -1.7, "mean_absolute_difference_as_percent_of_the_mean_size": 48.2, "mean_absolute_difference_in_changes_between_members_as_percent_of_their_mean_size": 48.2}, "CCSD(T) against ωB97M-V": {"on_each_member's_sign": {"agree": 2, "disagree": 0}, "on_each_pair's_order": {"agree": 1, "disagree": 0}, "mean_difference": 0.55, "mean_absolute_difference_as_percent_of_the_mean_size": 5.5, "mean_absolute_difference_in_changes_between_members_as_percent_of_their_mean_size": 5.5}, "ωB97M-V in C-PCM against ωB97M-V": {"on_each_member's_sign": {"agree": 1, "disagree": 0, "too_close_to_tell": 1}, "on_each_pair's_order": {"agree": 1, "disagree": 0}, "mean_difference": 7.4, "mean_absolute_difference_as_percent_of_the_mean_size": 74.4, "mean_absolute_difference_in_changes_between_members_as_percent_of_their_mean_size": 2.0}}}]}